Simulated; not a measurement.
{"molecule": "W(CO)4(NH3)", "what": "How amminetetracarbonyltungsten ionises, takes up an electron and breaks into ions, in the gas", "formula": "C4H3NO4W", "ligands": {"CO": "carbonyl", "NH3": "ammine"}, "about": "Each species is calculated as one molecule in vacuum, in its lowest form found. Molecules are chosen to fill series, and some have never been made.", "series": ["The ions of M(CO)4(NH3), in the gas", "The ions of W(CO)4L (L neutral), in the gas", "The ions of W(CO)ₙ(NH3), in the gas", "Ions by the loss of CO from M(CO)4(NH3), in the gas", "Ions by the loss of CO from W(CO)4L (L neutral), in the gas", "Ions by the loss of CO from W(CO)ₙ(NH3), in the gas", "Ions by the loss of NH3 from M(CO)4(NH3), in the gas", "Ions by the loss of L from W(CO)4L (L neutral), in the gas", "Ions by the loss of NH3 from W(CO)ₙ(NH3), in the gas"], "method": {"program": "PySCF 2.15.1, with density fitting. Our own code converges most of its orbitals, by direct minimisation, moves the atoms, and does some of its sums in a faster order.", "structures": "Relaxed in ωB97X-D3(BJ) and def2-TZVP (def2-SVP on C and H past 12 atoms), with core potentials beyond Kr, and with diffuse s and p functions for an anion. Differences of its forces gave the harmonic vibrations. Hirshfeld's charges and spins rest on spherical, spin-restricted Hartree–Fock atoms in their ground configurations, with fractional fillings.", "search": "A neutral's shapes, conformers and spins were searched with the learned potential OrbMol-v2, and then with DFT. Each ion was relaxed in its likely spins, first in def2-SVP, from the neutral's structure, from forms that the potential proposed and, with up to 8 atoms, from stretched and bent ones. It's the lowest form that any start reached, even if its bonds changed. Other isomers weren't searched for, and may lie lower.", "energies": "Differences of single points on those structures, with all electrons and scalar relativity (X2C), in x2c-TZVPPall with diffuse s, p and d functions (on H, x2c-TZVPall with a diffuse s). Each electronic state is the lowest found in ωB97X-D3(BJ), and the other methods start from it. Open shells are unrestricted, and so is a singlet where that was found to lower it. The main method is ωB97M-V, whose VV10 term is added after convergence, and B2GP-PLYP is a double hybrid. Each species has the spin that is lowest in ωB97M-V, unless all three other functionals put another lower. PBE0, and r²SCAN more so, tend to spread a hole or an extra electron too widely, which makes such ions too stable. An anion counts only if it holds its electron, in ωB97M-V and at its own structure, since the energy of one that doesn't depends on the basis.", "shared_terms": "Every method's value includes the same spin–orbit shift, from two-component X2C with Boettger's screening, in a split-valence basis, with 30% exact and 70% non-collinear Slater exchange, whose spin part is scaled where a transition metal's spin would otherwise change. In tests that scaling itself lowered a state by up to 0.14 eV (2% of an ionisation energy), and which states had it isn't recorded. The shift can also miss much of a degenerate level's lowering, which matters most in small radicals of heavy metals. Adiabatic values and thresholds are for 0 K, with the same unscaled zero-point energies. Vertical ones have none. An affinity is positive where the anion lies below the neutral.", "neutrals_whose_search_was_refined_in_PBE0-D3(BJ)_in_dft": ["W(CO)4(NH3)", "CO", "W(CO)4", "NH3"]}, "checks_against_measurements": ["On 24 measured vertical ionisation energies of transition metals' compounds (d⁰ and d¹⁰ halides and oxides, metallocenes and two carbonyls), ωB97M-V is off by a mean of 0.22 eV (2.3%), which passes the limit of 5% that was set beforehand, as do its trends. It had no case like this one, so this counts as unchecked.", "On 23 measured adiabatic ionisation energies of transition metals' compounds (small oxides, carbonyls, Cp compounds and three monofluorides), ωB97M-V is off by a mean of 0.22 eV (2.9%), which passes the limit of 5% that was set beforehand, as do its trends. It had no case like this one, so this counts as unchecked.", "On 36 measured adiabatic electron affinities of transition metals' compounds (mostly oxides and carbonyls, with only two halides), ωB97M-V is off by a mean of 0.20 eV (9.8%), which passes the limit of 12% that was set beforehand, as do its trends. It had no case like this one, so this counts as unchecked.", "On 14 measured vertical detachment energies (two thirds of them of metal halides' closed-shell anions), ωB97M-V is off by a mean of 0.13 eV (2.7%), but that is too few to judge. It gave no value for 1 more. Its mean signed error is -2.0%, and its largest is 0.22 eV. Its differences between related molecules are 17% off, and 5 of the 5 that are clearly not zero have the right sign. The other methods' mean errors are PBE0-D3(BJ) 11.1% on 14, r²SCAN-D4 15.0% on 14, B2GP-PLYP-D3(BJ) 5.4% on 14, CCSD(T) 1.2% on 14.", "On 16 measured thresholds of dissociative ionisation (of halomethanes, three hydrides and three carbonyls), ωB97M-V is off by a mean of 0.25 eV (2.1%), which passes the limit of 3% that was set beforehand, as do its trends. It had no case like this one, so this counts as unchecked.", "Vertical affinities and the other thresholds have no check of their own."], "check_of_the_search": "120 of these molecules, of up to 25 atoms, were drawn at random and calculated again from other starts, with twice the search. Of 63 main-group ones, 59 kept their ionisation energies and adiabatic affinity within 0.05 eV (about 0.5% of an ionisation energy), and in 1 a value changed by over 0.2 eV or only one search found the ion. Of 57 with a transition metal, 54 kept their ionisation energies and adiabatic affinity within 0.05 eV (about 0.5% of an ionisation energy), and in none a value changed by over 0.2 eV or only one search found the ion.", "check_in_a_second_code": "Psi4 1.11 repeated ωB97M-V's single points for 56 small molecules drawn at random, from its own first guess and with no search for the electronic state. Of 99 adiabatic ionisation energies and affinities, 88 agree within 0.02 eV (about 0.2% of an ionisation energy, or 1% of an affinity), and 9 differ by over 0.1 eV. In 8 of those Psi4's total energies are the higher, as they would be if it stopped in a higher state. The median difference is 0.3 meV. ", "doubts": ["Some of these results are doubtful; see the notes after them."], "ionisation": {"vertical_ionisation_energy": {"eV": {"ωB97M-V": 7.29, "PBE0-D3(BJ)": 7.55, "r²SCAN-D4": 7.62, "B2GP-PLYP-D3(BJ)": 7.65}, "agreement": "They agree on its sign, and span 0.36 eV (5% of ωB97M-V's).", "of_which_eV": {"spin–orbit": -0.05}}, "adiabatic_ionisation_energy": {"eV": {"ωB97M-V": 7.06, "PBE0-D3(BJ)": 7.41, "r²SCAN-D4": 7.54, "B2GP-PLYP-D3(BJ)": 7.52}, "agreement": "They agree on its sign, and span 0.48 eV (7% of ωB97M-V's).", "of_which_eV": {"zero-point": -0.01, "spin–orbit": -0.02}}, "the_ion's_relaxation_from_the_neutral's_structure_in_ωB97M-V_eV": -0.25, "the_orbital_that_is_emptied_in_ωB97M-V": {"percent_on": {"W 5d": 57, "O 2p": 23, "C 2p": 14}, "rms_radius_Å": 1.8, "without_that_electron_it_is_a": "doublet"}}, "attachment": {"vertical_electron_affinity": {"eV": {"ωB97M-V": 0.91, "PBE0-D3(BJ)": 1.05, "r²SCAN-D4": 1.09, "B2GP-PLYP-D3(BJ)": 0.98}, "agreement": "They agree on its sign, and span 0.18 eV (20% of ωB97M-V's).", "of_which_eV": {"spin–orbit": 0.0}}, "adiabatic_electron_affinity": {"eV": {"ωB97M-V": 1.16, "PBE0-D3(BJ)": 1.32, "r²SCAN-D4": 1.45, "B2GP-PLYP-D3(BJ)": 1.23}, "agreement": "They agree on its sign, and span 0.29 eV (25% of ωB97M-V's).", "of_which_eV": {"zero-point": 0.05, "spin–orbit": 0.0}}, "anion's_vertical_detachment_energy": {"eV": {"ωB97M-V": 1.51, "PBE0-D3(BJ)": 1.62, "r²SCAN-D4": 1.64, "B2GP-PLYP-D3(BJ)": 1.51}, "agreement": "They agree on its sign, and span 0.13 eV (9% of ωB97M-V's).", "of_which_eV": {"spin–orbit": -0.01}}, "the_ion's_relaxation_from_the_neutral's_structure_in_ωB97M-V_eV": -0.21, "the_extra_electron's_orbital_in_the_relaxed_anion_in_ωB97M-V": {"percent_on": {"C 2p": 41, "W 5d": 23, "O 2p": 16, "W 6s": 5, "beyond the free atoms' filled and partly filled shells": 11}, "rms_radius_Å": 2.2, "without_that_electron_it_is_a": "singlet"}}, "breaking": {"a_threshold_is": "The least energy that an electron has to bring, for two parts at rest in their lowest forms. An ion can appear later than that, since no barrier or rate of breaking is calculated, and attachment happens only at the molecule's resonances, which aren't calculated either. A negative threshold means that the step gives out energy. To break a bond into neutrals or an ion pair, an electron usually has to excite the molecule first, which can take several eV more than the energy given. Only the breaks that are listed were calculated, and another, such as one within a ligand or the loss of H2 or HX, may need less.", "breaks": [{"parts": [{"species": "W(CO)3(NH3)", "name": "amminetricarbonyltungsten", "spins": {"W(CO)3(NH3)": "singlet", "W(CO)3(NH3)⁺": "doublet", "W(CO)3(NH3)⁻": "doublet"}, "in_ωB97M-V_eV": {"adiabatic ionisation energy": 6.93, "adiabatic electron affinity": 0.86}}, {"species": "CO", "name": "carbon monoxide", "spins": {"CO": "singlet", "CO⁺": "doublet"}, "in_ωB97M-V_eV": {"adiabatic ionisation energy": 14.21}, "notes": ["No form of CO⁻ was found that holds its electron and lies less than 1 eV above CO, in ωB97X-D3(BJ) and without zero-point energy."]}], "thresholds": [{"bond dissociation energy at 0 K": "W(CO)4(NH3) → W(CO)3(NH3) + CO", "eV": {"ωB97M-V": 1.72, "PBE0-D3(BJ)": 1.96, "r²SCAN-D4": 2.05, "B2GP-PLYP-D3(BJ)": 1.91}, "agreement": "They agree on its sign, and span 0.33 eV (19% of ωB97M-V's).", "of_which_eV": {"zero-point": -0.07, "spin–orbit": -0.01}}, {"dissociative ionisation": "e⁻ + W(CO)4(NH3) → W(CO)3(NH3)⁺ + CO + 2 e⁻", "eV": {"ωB97M-V": 8.66, "PBE0-D3(BJ)": 9.22, "r²SCAN-D4": 9.41, "B2GP-PLYP-D3(BJ)": 9.29}, "agreement": "They agree on its sign, and span 0.75 eV (9% of ωB97M-V's).", "of_which_eV": {"zero-point": -0.08, "spin–orbit": -0.04}, "dissociation_energy_of_W(CO)4(NH3)⁺_into_these_in_ωB97M-V_eV": 1.6}, {"dissociative ionisation": "e⁻ + W(CO)4(NH3) → W(CO)3(NH3) + CO⁺ + 2 e⁻", "eV": {"ωB97M-V": 15.94, "PBE0-D3(BJ)": 15.94, "r²SCAN-D4": 15.89, "B2GP-PLYP-D3(BJ)": 15.94}, "agreement": "They agree on its sign, and span 0.05 eV (0% of ωB97M-V's).", "of_which_eV": {"zero-point": -0.07, "spin–orbit": -0.01}, "dissociation_energy_of_W(CO)4(NH3)⁺_into_these_in_ωB97M-V_eV": 8.88}, {"dissociative attachment": "e⁻ + W(CO)4(NH3) → W(CO)3(NH3)⁻ + CO", "eV": {"ωB97M-V": 0.86, "PBE0-D3(BJ)": 0.91, "r²SCAN-D4": 0.94, "B2GP-PLYP-D3(BJ)": 0.86}, "agreement": "They agree on its sign, and span 0.08 eV (9% of ωB97M-V's).", "of_which_eV": {"zero-point": -0.09, "spin–orbit": -0.04}, "dissociation_energy_of_W(CO)4(NH3)⁻_into_these_in_ωB97M-V_eV": 2.02}, {"ion pair": "e⁻ + W(CO)4(NH3) → W(CO)3(NH3)⁻ + CO⁺ + e⁻", "eV": {"ωB97M-V": 15.08, "PBE0-D3(BJ)": 14.89, "r²SCAN-D4": 14.78, "B2GP-PLYP-D3(BJ)": 14.89}, "agreement": "They agree on its sign, and span 0.30 eV (2% of ωB97M-V's).", "of_which_eV": {"zero-point": -0.09, "spin–orbit": -0.04}}]}, {"parts": [{"species": "W(CO)4", "name": "tetracarbonyltungsten", "spins": {"W(CO)4": "singlet", "W(CO)4⁺": "doublet", "W(CO)4⁻": "doublet"}, "in_ωB97M-V_eV": {"adiabatic ionisation energy": 7.83, "adiabatic electron affinity": 1.85}}, {"species": "NH3", "name": "ammonia", "spins": {"NH3": "singlet", "NH3⁺": "doublet"}, "in_ωB97M-V_eV": {"adiabatic ionisation energy": 10.12}, "notes": ["No form of NH3⁻ was found that holds its electron and lies less than 1 eV above NH3, in ωB97X-D3(BJ) and without zero-point energy."]}], "thresholds": [{"bond dissociation energy at 0 K": "W(CO)4(NH3) → W(CO)4 + NH3", "eV": {"ωB97M-V": 1.51, "PBE0-D3(BJ)": 1.54, "r²SCAN-D4": 1.55, "B2GP-PLYP-D3(BJ)": 1.62}, "agreement": "They agree on its sign, and span 0.11 eV (7% of ωB97M-V's).", "of_which_eV": {"zero-point": -0.1, "spin–orbit": -0.02}}, {"dissociative ionisation": "e⁻ + W(CO)4(NH3) → W(CO)4⁺ + NH3 + 2 e⁻", "eV": {"ωB97M-V": 9.34, "PBE0-D3(BJ)": 9.77, "r²SCAN-D4": 9.92, "B2GP-PLYP-D3(BJ)": 9.92}, "agreement": "They agree on its sign, and span 0.58 eV (6% of ωB97M-V's).", "of_which_eV": {"zero-point": -0.12, "spin–orbit": -0.04}, "dissociation_energy_of_W(CO)4(NH3)⁺_into_these_in_ωB97M-V_eV": 2.28}, {"dissociative ionisation": "e⁻ + W(CO)4(NH3) → W(CO)4 + NH3⁺ + 2 e⁻", "eV": {"ωB97M-V": 11.63, "PBE0-D3(BJ)": 11.56, "r²SCAN-D4": 11.49, "B2GP-PLYP-D3(BJ)": 11.67}, "agreement": "They agree on its sign, and span 0.18 eV (2% of ωB97M-V's).", "of_which_eV": {"zero-point": -0.15, "spin–orbit": -0.02}, "dissociation_energy_of_W(CO)4(NH3)⁺_into_these_in_ωB97M-V_eV": 4.57}, {"dissociative attachment": "e⁻ + W(CO)4(NH3) → W(CO)4⁻ + NH3", "eV": {"ωB97M-V": -0.34, "PBE0-D3(BJ)": -0.49, "r²SCAN-D4": -0.6, "B2GP-PLYP-D3(BJ)": -0.37}, "agreement": "They agree on its sign, and span 0.26 eV (76% of ωB97M-V's).", "of_which_eV": {"zero-point": -0.13, "spin–orbit": -0.04}, "dissociation_energy_of_W(CO)4(NH3)⁻_into_these_in_ωB97M-V_eV": 0.82}, {"ion pair": "e⁻ + W(CO)4(NH3) → W(CO)4⁻ + NH3⁺ + e⁻", "eV": {"ωB97M-V": 9.78, "PBE0-D3(BJ)": 9.53, "r²SCAN-D4": 9.33, "B2GP-PLYP-D3(BJ)": 9.68}, "agreement": "They agree on its sign, and span 0.45 eV (5% of ωB97M-V's).", "of_which_eV": {"zero-point": -0.18, "spin–orbit": -0.04}}]}], "notes": ["In ωB97M-V the lowest dissociative ionisation here is e⁻ + W(CO)4(NH3) → W(CO)3(NH3)⁺ + CO + 2 e⁻, at 8.66 eV. It's the lowest in the other methods too.", "In ωB97M-V the lowest dissociative attachment here is e⁻ + W(CO)4(NH3) → W(CO)4⁻ + NH3, at -0.34 eV. It's the lowest in the other methods too."]}, "structures": [{"species": "W(CO)4(NH3)", "spin": "singlet", "in_ωB97X-D3(BJ)": {"parts": [{"part": "W", "count": 1, "Hirshfeld_charge_e": 0.13}, {"part": "CO", "count": 1, "distances_Å": {"W–C": 1.966}, "Hirshfeld_charge_e": -0.13}, {"part": "CO", "count": 2, "distances_Å": {"W–C": 2.043}, "Hirshfeld_charge_e": -0.07}, {"part": "CO", "count": 1, "distances_Å": {"W–C": 1.933}, "Hirshfeld_charge_e": -0.16}, {"part": "NH3", "count": 1, "distances_Å": {"W–N": 2.317}, "Hirshfeld_charge_e": 0.3}], "angles_degrees": {"C–W–C": [87, 171], "C–W–N": [94, 115, 158]}, "zero_point_energy_eV": 1.95, "atoms_Å": "W 0.000 0.000 0.000; C -1.349 0.925 -1.091; O -2.169 1.469 -1.698; C 0.751 1.845 0.454; O 1.173 2.904 0.591; C -0.745 -1.750 -0.746; O -1.154 -2.684 -1.275; C 1.137 0.048 -1.562; O 1.846 0.058 -2.480; N 0.938 -1.008 1.864; H 1.044 -0.412 2.679; H 1.876 -1.234 1.540; H 0.509 -1.878 2.161"}}, {"species": "W(CO)4(NH3)⁺", "spin": "doublet", "⟨S²⟩_in_ωB97M-V": 0.76, "spins_relaxed": ["doublet", "quartet"], "starts_relaxed": {"by the learned potential": 40, "by DFT": 6}, "in_ωB97X-D3(BJ)": {"parts": [{"part": "W", "count": 1, "Hirshfeld_charge_e": 0.33, "Hirshfeld_spin": 0.64}, {"part": "CO", "count": 1, "distances_Å": {"W–C": 1.995}, "Hirshfeld_charge_e": 0.08, "Hirshfeld_spin": 0.18}, {"part": "CO", "count": 1, "distances_Å": {"W–C": 2.044}, "Hirshfeld_charge_e": 0.09, "Hirshfeld_spin": 0.14}, {"part": "CO", "count": 2, "distances_Å": {"W–C": 2.069}, "Hirshfeld_charge_e": 0.06, "Hirshfeld_spin": 0.0}, {"part": "NH3", "count": 1, "distances_Å": {"W–N": 2.271}, "Hirshfeld_charge_e": 0.38, "Hirshfeld_spin": 0.02}], "angles_degrees": {"C–W–C": [87, 88, 90, 92, 180], "C–W–N": [90, 114, 158]}, "zero_point_energy_eV": 1.941, "atoms_Å": "W 0.000 0.000 0.000; C 1.141 -0.232 -1.620; O 1.789 -0.389 -2.543; C 0.625 1.946 0.042; O 0.955 3.031 0.092; C 1.635 -0.540 1.148; O 2.557 -0.818 1.747; C -1.639 0.555 -1.146; O -2.509 0.884 -1.796; N -1.092 -1.881 0.653; H -0.600 -2.475 1.318; H -2.016 -1.704 1.050; H -1.267 -2.461 -0.170"}}, {"species": "W(CO)4(NH3)⁻", "spin": "doublet", "⟨S²⟩_in_ωB97M-V": 0.77, "spins_relaxed": ["doublet", "quartet"], "starts_relaxed": {"by the learned potential": 23, "by DFT": 4}, "in_ωB97X-D3(BJ)": {"parts": [{"part": "W", "count": 1, "Hirshfeld_charge_e": -0.07, "Hirshfeld_spin": 0.4}, {"part": "CO", "count": 2, "distances_Å": {"W–C": 2.028}, "Hirshfeld_charge_e": -0.29, "Hirshfeld_spin": 0.28}, {"part": "CO", "count": 1, "distances_Å": {"W–C": 1.933}, "Hirshfeld_charge_e": -0.31, "Hirshfeld_spin": -0.05}, {"part": "CO", "count": 1, "distances_Å": {"W–C": 1.955}, "Hirshfeld_charge_e": -0.27, "Hirshfeld_spin": 0.04}, {"part": "NH3", "count": 1, "distances_Å": {"W–N": 2.354}, "Hirshfeld_charge_e": 0.23, "Hirshfeld_spin": 0.04}], "angles_degrees": {"C–W–C": [88, 91, 97, 98, 165], "C–W–N": [88, 89, 97, 175]}, "zero_point_energy_eV": 1.904, "atoms_Å": "W 0.000 0.000 0.000; C 1.275 -0.595 1.460; O 2.010 -0.939 2.305; C -1.503 0.855 -1.060; O -2.365 1.358 -1.676; C 0.763 -1.045 -1.436; O 1.247 -1.658 -2.317; C 1.214 1.446 -0.510; O 1.945 2.304 -0.829; N -1.543 -1.608 0.757; H -1.077 -2.327 1.296; H -2.275 -1.197 1.324; H -1.964 -2.034 -0.060"}}], "notes_on_the_results": {"doubts": ["ωB97M-V lies 0.56 eV outside the other functionals' range for e⁻ + W(CO)4(NH3) → W(CO)3(NH3)⁺ + CO + 2 e⁻ (and over 0.3 eV for the adiabatic ionisation energy and 1 more threshold), so the main value is unsure. In smaller compounds of transition metals where it did so, CCSD(T) usually lay towards the others."]}, "run_times": ["ωB97X-D3(BJ) relaxations of a neutral species, with its vibrations, and its single points in four functionals and with spin–orbit coupling, and its ions at that structure, its Hartree–Fock orbitals and its dipole in small fields, in PySCF, 3 runs (9 to 13 atoms): 1,418 to 2,641 s each on 8 vCPUs (AMD EPYC).", "search over the ions' shapes, conformers and spins, with the learned potential OrbMol-v2, 4 runs (4 to 13 atoms): 15 to 102 s each on 4 vCPUs (AMD EPYC).", "ωB97X-D3(BJ) relaxations of a cation, with its vibrations, and its single points in four functionals and with spin–orbit coupling, in PySCF, 3 runs (9 to 13 atoms): 2,125 to 2,455 s each on 8 vCPUs (AMD EPYC).", "ωB97X-D3(BJ) relaxations of an anion, with its vibrations, and its single points in four functionals and with spin–orbit coupling, in PySCF, 3 runs (9 to 13 atoms): 2,108 to 2,824 s each on 8 vCPUs (AMD EPYC).", "search over shapes, conformers and spins, with the learned potential OrbMol-v2 (11 atoms): 36 s on 4 vCPUs (Intel Xeon).", "ωB97X-D3(BJ) relaxations of a neutral species, with its vibrations, and its single points in four functionals and with spin–orbit coupling, and its ions at that structure, its Hartree–Fock orbitals and its dipole in small fields, in PySCF, 2 runs (2 to 4 atoms): 21 to 23 s each on 4 vCPUs (AMD EPYC).", "ωB97X-D3(BJ) relaxations of a cation, with its vibrations, and its single points in four functionals and with spin–orbit coupling, in PySCF, 2 runs (2 to 4 atoms): 26 to 30 s each on 4 vCPUs (AMD EPYC).", "ωB97X-D3(BJ) relaxations of an anion, in PySCF, 2 runs (2 to 4 atoms): 14 to 21 s each on 4 vCPUs (AMD EPYC)."]}